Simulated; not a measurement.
{"formula": "BaPd2Ga2Al", "space_group": "Cmcm", "property": "orbital make-up of the electronic states", "method": {"name": "r²SCAN, with Löwdin's projections of the states", "program": "our DFT code", "known_error": "In our tests on 61 crystals, our DFT code and VASP agreed within 0.05 eV on a centre and 1 point on a share nine times in ten, but another choice of orbitals often changes a share by 10 to 60% of itself, and typically moves a centre by 0.1 eV, or by 0.3 for an early metal's d and 0.7 for a metal's p."}, "notes": ["Our DFT code projects the states on free atoms' orbitals, made orthogonal by Löwdin's method, and our own script averages over energy, so counts and shares are approximate.", "A shell's centre is the mean energy of the middle 80% of its filled states, over all its element's atoms, and its marks are the means around their 10% and 90% points. Its count includes its share of the bonds, so a formally empty shell has one too.", "Energies are from the Fermi level, and states are counted down to −12 eV, or −17 for Ba 5p, Ga 4s, Ga 4p and Al 3p. A shell may have gaps between its marks, so its centre is a mean and needn't be a level. Weight in a distant band can pull a mark far out, and the centre too.", "Densities of states are of both spins, and are converged to about 5%, except beside narrow peaks and in dips. Those at the Fermi level are averaged over about 0.1 eV, so beside a steep edge they take in its tail.", "The rest of the states lies in shells that aren't named, such as most elements' outer s, or in no orbital, as between the atoms. Most metals' empty p shells aren't projected on, so their neighbours' counts and shares take in part of that weight.", "The empty d shell of Ba is projected on for the shares, and not for the counts.", "The d shell of Ba is wide enough to take in part of the neighbours' states, so its weight at the Fermi level can be too high.", "These states are calculated without spin–orbit coupling, which would split Ba 5p."], "values": {"filled_shells": {"Ba 5p": {"electrons_per_atom": 5.9, "centre_eV": -13.7, "lower_mark_eV": -14.1, "upper_mark_eV": -12.6}, "Pd 4d": {"electrons_per_atom": 9.3, "centre_eV": -3.62, "lower_mark_eV": -5.3, "upper_mark_eV": -2.2}, "Ga 4s": {"electrons_per_atom": 1.2, "centre_eV": -6.43, "lower_mark_eV": -8.5, "upper_mark_eV": -1.9}, "Ga 4p": {"electrons_per_atom": 2.3, "centre_eV": -2.74, "lower_mark_eV": -7.2, "upper_mark_eV": -0.4}, "Al 3p": {"electrons_per_atom": 2.3, "centre_eV": -3.37, "lower_mark_eV": -7.7, "upper_mark_eV": -0.4}}, "states_at_the_fermi_level_per_eV_per_atom": 0.42, "mean_states_per_eV_per_atom_in_ranges_from_the_fermi_level": {"−1.5 to 0 eV": 0.46, "−0.3 to 0 eV": 0.49, "0 to 0.3 eV": 0.4, "0 to 1.5 eV": 0.33}, "shares_at_the_fermi_level_percent": {"Ga 4p": 36, "Pd 4d": 20, "Ba 5d": 20, "Al 3p": 15, "Ga 4s": 2, "the rest": 7}, "states_at_the_fermi_level_per_eV_per_atom_of_its_element": {"Ba 5d": 0.51, "Pd 4d": 0.26, "Ga 4s": 0.03, "Ga 4p": 0.45, "Al 3p": 0.37}}, "structure": {"cell": {"a": 10.659, "b": 8.14, "c": 5.536}, "sites": [["Ba", "4c", 0, 0.1499, 0.25], ["Pd", "8e", 0.3027, 0, 0], ["Ga", "8g", 0.1917, 0.7786, 0.25], ["Al", "4c", 0, 0.5695, 0.25]], "relaxed_in": "r²SCAN", "starting_structure": "a calculated one from the Open Quantum Materials Database"}, "ground_state": {"method": "r²SCAN", "program": "our DFT code", "energy_above_hull_meV_per_atom": 39, "magnetic_order": "none"}, "notes_on_the_results": {"notes": ["Within 1.5 eV of the Fermi level the density of states, per eV and atom and averaged over about 0.1 eV, is highest (0.53) at −0.25 eV. It stays above half of that from −1.83 to +1.43 eV, which reaches beyond those 1.5 eV. Within 1.5 eV of the Fermi level it is lowest (0.17) at the upper end of that range."]}, "run_times": {"this_property": ["Our DFT code, r²SCAN single point with density of states, 2 runs (12 atoms, 252 k-points, 1,200-point k-mesh for the density of states): 31 to 34 s each on 16 vCPUs (AMD EPYC).", "Of these, the runs added for the analysis of the shells (methods run: r²SCAN) used 9.1 vCPU-minutes.", "Of these, the runs added for the analysis of the Fermi level (methods run: r²SCAN) used 8.3 vCPU-minutes.", "A calculation may also rest on runs that weren't added for it."]}}